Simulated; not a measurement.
{"formula": "Hf2NbFe5B2", "space_group": "P4/mbm", "property": "Bader charges", "method": {"name": "r²SCAN, with Bader's analysis of the density", "program": "our DFT code", "known_error": "In our tests on over 100 crystals, our DFT code's and VASP's mean charges of an element differed by 0.01 e in the median, and by about 0.3 e at most, in perchlorates, where our DFT code's match a calculation with all the electrons."}, "notes": ["Sites are numbered by element in the order of the structure's list, and are given only where an element's atoms differ by 0.05 e or more.", "A Bader charge is not an oxidation state: in a salt it's usually smaller, and in an alloy it also counts how the atoms share the space.", "Our own script averages the atoms' charges, and gives any maximum of the density on a bond between two like atoms of a non-metal or metalloid to those atoms.", "Electrons between the atoms, as in an electride, count as an atom's unless the density has a maximum there.", "The values leave out spin–orbit coupling.", "The remaining notes are on the crystal's structure and ground state.", "r²SCAN puts the magnetic metals Cr, Fe and Co too low in energy beside many of their compounds, so one that has been made can seem unstable, most of all where that element is among its competing phases.", "r²SCAN can give a metal moments that are too large, or that the real one lacks, and can choose the wrong order."], "caution": "The crystal's structure or ground state is in some doubt; see the notes after the results.", "values": {"mean_charges_e": {"Hf": 1.61, "Nb": 0.9, "Fe": -0.51, "B": -0.79}, "charges_of_unlike_sites_e": {"Fe1": -0.2, "Fe2": -0.58}, "mean_basin_volumes_Å3": {"Hf": 12.2, "Nb": 13.5, "Fe": 12.5, "B": 8.8}}, "structure": {"cell": {"a": 8.856, "c": 3.004}, "sites": [["Hf", "4g", 0.178, 0.678, 0], ["Nb", "2a", 0, 0, 0], ["Fe", "2c", 0, 0.5, 0.5], ["Fe", "8j", 0.0645, 0.224, 0.5], ["B", "4g", 0.3826, 0.8826, 0]], "relaxed_in": "r²SCAN", "starting_structure": "a calculated one from the Alexandria database"}, "ground_state": {"method": "r²SCAN", "program": "our DFT code", "energy_above_hull_meV_per_atom": 194, "magnetic_order": "ferromagnetic", "kind_of_order_is_decided_in_this_method": false}, "notes_on_the_results": {"notes": ["The remaining notes are on the crystal's structure and ground state.", "The magnetic order is undecided, since the lowest states are too close to rank with confidence."]}, "run_times": {"this_property": ["Our DFT code, r²SCAN single point with Bader charges (20 atoms, 352 k-points, spin-polarised): 2.8 min on 16 vCPUs (Intel Xeon)."]}}